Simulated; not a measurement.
{"material": "amorphous Hf₅₆Si₃₂Ta₁₂ oxide", "family": "amorphous high-κ oxides", "design": {"base": "Hf", "second": "Si", "second_percent": 32, "third": "Ta", "third_percent": 12, "fourth": null, "fourth_percent": 0, "nitrogen": 0}, "nominal_atomic_percent": {"Hf": 18.3, "O": 67.32, "Si": 10.46, "Ta": 3.92}, "method": "One cell of this glass, which learned potentials quenched from the melt and DFT then relaxed. One cell's values scatter about the glass's. Springs kept the hot anions from pairing. So fast a quench leaves more disorder than a real glass has, and the composition may really crystallise or unmix. VASP then calculated the cells in r²SCAN+rVV10 at one k-point, without spin. A cell counts as relaxed if no force is over 0.15 eV/Å. A learned potential proposes how the ions follow a strain or a field, and directions in which it slides are pinned. That can leave one cell's modulus a fifth too high. The moduli are Voigt's averages, an upper bound. Neighbours are counted within 1.32 times the cation's usual distance to its three nearest anions, and their means are over the cations. The mean bond length averages each kind of bond's median. The formation energy is from the elements' crystals and molecules, whose runs had their own cutoff and k-meshes, with no correction. The electrons' responses are plain r²SCAN's. The spectrum is of independent electrons on a finer mesh, with the empty bands raised by HSE06's shift. Tauc's line is fitted where α is 30,000 to 200,000 per cm, and no gap is given where it ends well below the cells' lowest transitions. The index is at 633 nm, from ε∞ in a finite field, with that spectrum's dispersion.", "check_against_measurements": {"summary": "Against measurements on dense films and bulk glasses of oxides and oxynitrides, this method's mean error, and its root-mean-square error in a change, were: density 1% low and 5% (45 cases); Young's modulus 18% low and 21% (29 cases); index 1% high and 3% (34 cases); dielectric constant κ 3% low and 37% (76 cases); Tauc gap 13% low and 23% (31 cases, and 1 with no value). Over amorphous materials of all sorts, they were 1% high and 2% for 50 bond lengths, and 1% high and 13% for 53 coordination numbers. No formation energy or thermal conductivity was compared.", "properties": {"density": {"bar": "met", "least_change_taken_as_resolved": "12%"}, "Young's modulus": {"bar": "missed, with an error in a change of 21% (23% among films), against a bar of 11% and 64% for predicting no change", "least_change_taken_as_resolved": "26%"}, "refractive index": {"bar": "missed, with an error in a change of 4.1% among films, against a bar of 3.5% and 19% for predicting no change", "least_change_taken_as_resolved": "7%"}, "dielectric constant κ": {"bar": "missed, with an error in a change of 37% (45% among films), against a bar of 15% and 90% for predicting no change", "least_change_taken_as_resolved": "57%"}, "Tauc gap": {"bar": "missed, with an error in a change of 23%, against a bar of 9% and 39% for predicting no change", "least_change_taken_as_resolved": "26%"}, "mean bond length": {"bar": "missed, with an error in a change of 2.7% among films, against a bar of 2% and 22% for predicting no change", "least_change_taken_as_resolved": "4%"}, "mean coordination number": {"bar": "missed, with an error in a change of 13% (15% among films), against a bar of 10% and 69% for predicting no change", "least_change_taken_as_resolved": "17%"}}}, "atoms_in_the_cell": {"Hf": 18, "O": 66, "Si": 10, "Ta": 4}, "density_g_per_cm3": 6.566, "youngs_modulus_gpa": 96.469, "mean_coordination": 5.312, "mean_bond_length_angstrom": 1.961, "formation_energy_ev_per_atom": -3.338, "static_dielectric_constant": 12.045, "refractive_index": 1.872, "tauc_gap_ev": 5.03, "bulk_modulus_gpa": 72.888, "shear_modulus_gpa": 37.701, "electronic_dielectric_constant": 3.412, "hse06_gap_between_levels_at_gamma_ev": 4.78, "failures": [], "structure_from_the_learned_potential": {"cubic_cell_side_angstrom": 11.028, "positions_angstrom": {"Hf": [[4.864, 1.975, 6.775], [6.783, 10.707, 4.039], [5.206, 5.335, 8.148], [5.114, 2.418, 3.15], [7.279, 5.931, 5.751], [1.627, 7.76, 3.122], [2.015, 4.395, 10.555], [4.254, 6.129, 4.404], [1.977, 3.896, 3.526], [9.884, 0.222, 5.816], [7.701, 2.284, 1.315], [4.436, 7.421, 10.842], [8.996, 0.395, 10.061], [7.874, 7.869, 8.888], [1.953, 3.63, 7.403], [7.345, 8.92, 0.912], [8.895, 7.593, 3.23], [10.285, 7.543, 6.088]], "O": [[8.415, 9.448, 10.28], [0.02, 4.499, 7.419], [2.609, 6.271, 0.174], [0.306, 10.847, 2.095], [7.458, 3.932, 6.431], [9.477, 9.034, 1.885], [8.759, 6.238, 10.033], [0.906, 7.9, 1.296], [0.823, 0.337, 6.049], [1.862, 5.205, 8.704], [6.699, 1.072, 2.654], [8.808, 5.417, 3.082], [9.93, 9.425, 6.383], [5.246, 9.097, 1.237], [2.872, 8.631, 10.624], [9.315, 5.651, 5.974], [3.849, 1.105, 2.47], [1.168, 7.478, 6.61], [3.052, 3.848, 1.293], [0.055, 4.776, 10.593], [6.003, 0.778, 7.791], [3.903, 7.632, 2.89], [4.975, 9.933, 3.866], [4.398, 6.847, 9.009], [1.494, 2.014, 2.988], [4.111, 4.056, 3.799], [1.693, 2.645, 9.268], [8.623, 0.173, 8.133], [5.496, 2.84, 1.021], [7.776, 1.837, 10.425], [6.923, 9.26, 7.804], [2.291, 5.97, 3.766], [9.81, 1.968, 6.84], [3.677, 7.454, 5.766], [10.777, 1.121, 10.253], [9.108, 4.196, 8.797], [9.706, 3.423, 4.71], [6.445, 7.824, 10.418], [1.868, 8.999, 4.618], [1.506, 0.083, 8.652], [0.24, 4.575, 2.859], [6.931, 6.551, 7.623], [0.565, 7.303, 9.763], [8.229, 7.669, 5.082], [2.171, 0.945, 0.137], [6.854, 3.666, 2.925], [7.608, 10.994, 5.858], [7.845, 4.352, 0.519], [8.758, 0.306, 1.215], [7.335, 9.142, 3.001], [1.836, 3.659, 5.465], [6.562, 4.592, 9.361], [7.743, 7.058, 1.53], [5.425, 1.573, 4.959], [3.006, 1.36, 6.974], [9.354, 2.878, 2.188], [5.264, 5.509, 1.054], [9.685, 7.209, 8.026], [6.274, 6.178, 3.732], [2.776, 9.686, 6.933], [9.292, 10.98, 3.823], [2.795, 9.762, 2.281], [4.082, 4.22, 10.059], [10.748, 7.496, 3.965], [4.06, 3.707, 7.452], [5.284, 5.468, 6.04]], "Si": [[9.768, 10.592, 2.294], [7.223, 10.778, 7.446], [1.633, 7.616, 10.927], [4.537, 4.043, 0.563], [2.389, 8.383, 6.029], [1.995, 0.054, 7.1], [1.278, 1.158, 9.819], [8.047, 4.762, 9.926], [4.305, 9.197, 2.608], [9.806, 4.037, 3.212]], "Ta": [[6.978, 5.343, 2.096], [9.336, 3.744, 6.601], [10.705, 5.732, 9.014], [2.096, 0.572, 1.981]]}}, "structure_relaxed_by_dft": {"cubic_cell_side_angstrom": 11.007, "positions_angstrom": {"Hf": [[4.895, 2.009, 6.763], [6.776, 10.683, 4.035], [5.181, 5.339, 8.14], [5.124, 2.406, 3.15], [7.246, 5.912, 5.739], [1.622, 7.752, 3.117], [1.985, 4.409, 10.566], [4.249, 6.116, 4.383], [1.983, 3.893, 3.522], [9.868, 0.218, 5.819], [7.686, 2.257, 1.295], [4.425, 7.426, 10.833], [8.981, 0.381, 10.033], [7.85, 7.853, 8.868], [1.949, 3.637, 7.4], [7.33, 8.9, 0.909], [8.862, 7.569, 3.221], [10.27, 7.51, 6.06]], "O": [[8.403, 9.418, 10.251], [0.021, 4.503, 7.399], [2.584, 6.285, 0.191], [0.305, 10.81, 2.075], [7.41, 3.902, 6.429], [9.44, 9.004, 1.868], [8.736, 6.234, 10.02], [0.884, 7.911, 1.296], [0.831, 0.343, 6.063], [1.843, 5.216, 8.708], [6.679, 1.047, 2.628], [8.795, 5.39, 3.06], [9.931, 9.393, 6.356], [5.239, 9.09, 1.242], [2.866, 8.646, 10.614], [9.284, 5.624, 5.947], [3.857, 1.102, 2.452], [1.171, 7.446, 6.607], [3.038, 3.85, 1.301], [0.033, 4.788, 10.588], [6.018, 0.801, 7.778], [3.899, 7.611, 2.871], [4.966, 9.911, 3.875], [4.369, 6.848, 9.001], [1.479, 2.005, 3.009], [4.112, 4.039, 3.795], [1.675, 2.664, 9.259], [8.643, 0.147, 8.093], [5.492, 2.844, 1.014], [7.74, 1.812, 10.374], [6.896, 9.242, 7.781], [2.285, 5.956, 3.755], [9.809, 1.969, 6.845], [3.682, 7.443, 5.74], [10.755, 1.121, 10.229], [9.084, 4.19, 8.765], [9.685, 3.404, 4.696], [6.434, 7.803, 10.401], [1.857, 8.983, 4.621], [1.541, 0.097, 8.649], [0.248, 4.559, 2.834], [6.909, 6.531, 7.615], [0.559, 7.321, 9.736], [8.212, 7.645, 5.083], [2.173, 0.973, 0.148], [6.861, 3.629, 2.927], [7.61, 10.969, 5.842], [7.838, 4.331, 0.513], [8.738, 0.299, 1.201], [7.318, 9.108, 2.999], [1.837, 3.659, 5.459], [6.538, 4.594, 9.359], [7.713, 7.031, 1.525], [5.439, 1.545, 4.95], [3.045, 1.358, 6.956], [9.344, 2.854, 2.164], [5.248, 5.507, 1.045], [9.654, 7.183, 8.0], [6.27, 6.157, 3.721], [2.787, 9.659, 6.935], [9.272, 10.948, 3.815], [2.78, 9.738, 2.298], [4.053, 4.235, 10.037], [10.721, 7.482, 3.956], [4.038, 3.718, 7.449], [5.261, 5.455, 6.027]], "Si": [[9.747, 10.564, 2.285], [7.218, 10.758, 7.426], [1.618, 7.637, 10.907], [4.523, 4.041, 0.556], [2.392, 8.362, 6.029], [2.024, 0.06, 7.093], [1.282, 1.171, 9.808], [8.031, 4.753, 9.902], [4.297, 9.183, 2.611], [9.795, 4.012, 3.194]], "Ta": [[6.97, 5.311, 2.081], [9.306, 3.736, 6.595], [10.696, 5.742, 8.988], [2.093, 0.574, 1.991]]}}, "run_times": ["melt and quench on the learned potential PET-MAD-S 1.6 (with VASP's single points, to correct its pressure), 6 runs (98 to 104 atoms): 3,884 to 8,571 s each on 4 vCPUs (AMD EPYC, Intel Xeon).", "r²SCAN+rVV10 relaxation in VASP, 6 runs (98 to 104 atoms): 307 to 2,239 s each on 16 vCPUs (AMD EPYC, Intel Xeon).", "r²SCAN response to a field in VASP, 4 runs (98 to 101 atoms): 1,579 to 2,528 s each on 16 vCPUs (AMD EPYC).", "r²SCAN+rVV10 force constants in VASP, 4 runs (98 to 101 atoms): 496 to 871 s each on 16 vCPUs (AMD EPYC).", "r²SCAN+rVV10 elastic constants in VASP, 6 runs (98 to 104 atoms): 461 to 1,618 s each on 16 vCPUs (AMD EPYC, Intel Xeon).", "HSE06 levels in VASP, 4 runs (98 to 101 atoms): 136 to 263 s each on 16 vCPUs (AMD EPYC).", "r²SCAN optical spectrum in VASP, 4 runs (98 to 101 atoms): 369 to 816 s each on 16 vCPUs (AMD EPYC, Intel Xeon).", "r²SCAN response to a field in VASP (again, by damped steps, as the Born charges had missed their sum rule) (98 atoms): 3,260 s on 16 vCPUs (AMD EPYC)."]}